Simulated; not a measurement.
{"formula": "AgScSe2", "space_group": "P-3m1", "property": "relaxed structure and formation energy", "method": {"name": "r²SCAN", "program": "dft", "known_error": "On compounds other than oxides and halides in our tests, it missed measured formation enthalpies by 0.06 eV per atom and volumes by 1.6% on average. Its competing phases and elements may have used any of our builds. Put on one zero, their energies agreed within 0.13 meV per atom in nine of ten, but about one magnetic run in fifty ended in another state."}, "notes": ["A learned potential took the relaxation's first steps, and DFT finished it. No distortion of lower symmetry was looked for, except any that an order of spins or orbitals brings, so the crystal may be unstable against one.", "The hull is built from a list of measured and predicted phases of these elements, in the same method. Most of those were relaxed by a learned potential and then loosely by DFT, which in a few left the potential's cell as it was.", "In our tests the cohesive energies of 22 transition metals missed by 0.4 eV per atom on average, and a compound carries its elements' errors in proportion.", "The formation energy is relative to fcc Ag, hcp Sc (ferromagnetic in r²SCAN, unlike the real metal; the moments lower that metal by about 40 meV per Sc atom) and trigonal Se.", "r²SCAN puts Cu's and Ag's filled d levels too high, so such a compound's gap is typically 0.6 to 1.1 eV too narrow, and can close."], "structure": {"cell": {"a": 3.896, "c": 6.627}, "sites": [["Ag", "1a", 0, 0, 0], ["Sc", "1b", 0, 0, 0.5], ["Se", "2d", "1/3", "2/3", 0.2683]], "relaxed_in": "r²SCAN", "before_relaxation": {"source": "a calculated one from the Materials Project", "space_group": "P-3m1", "cell": {"a": 3.906, "c": 6.61}, "sites": [["Ag", "1a", 0, 0, 0], ["Sc", "1b", 0, 0, 0.5], ["Se", "2d", "1/3", "2/3", 0.2679]]}}, "values": {"formation_energy_eV_per_atom": -1.281, "energy_above_hull_meV_per_atom": 0, "cohesive_energy_eV_per_atom": 4.27, "band_gap_eV": 0.98, "gap_is_direct": false, "least_direct_gap_eV": 1.51, "density_g_per_cm3": 5.92, "volume_Å3_per_atom": 21.78, "magnetic_order": "none", "dimensions_of_bonding": 3, "is_polar": false, "nearest_neighbours_Å": {"Sc–Se": 2.72, "Ag–Se": 2.87}, "neighbours": {"Ag": "6 Se at 2.87 Å and 2 Sc at 3.31 Å [AgSe₆ octahedron, angles 86 to 94°]", "Sc": "6 Se at 2.72 Å and 2 Ag at 3.31 Å [ScSe₆ octahedron]", "Se": "3 Sc at 2.72 Å and 3 Ag at 2.87 Å"}, "shortest_distances_of_other_pairs_Å": {"Ag–Ag": 3.9, "Sc–Sc": 3.9}, "lowest_mixture_of_other_formulas": [{"formula": "Sc2Se3", "space_group": "Fddd", "share_of_atoms": 0.625, "formation_energy_eV_per_atom": -1.97, "structure_is_from": "the Materials Project"}, {"formula": "Ag2Se", "space_group": "P2_12_12_1", "share_of_atoms": 0.375, "formation_energy_eV_per_atom": -0.132, "structure_is_from": "the Materials Project"}], "energy_above_that_mixture_meV_per_atom": 0}, "measured": ["Measured on AgScSe2 (orthorhombic, AgErSe2 type, P212121): density 5.33 g/cm³ (X-ray density)."], "notes_on_the_results": {"notes": ["Through its 6 Se, Ag shares faces with 2 Sc, edges with 6 Ag, and corners with 12 Sc. Through its 6 Se, Sc shares faces with 2 Ag, edges with 6 Sc, and corners with 12 Ag.", "Another structure of this formula, one built by analogy with a form of AgScS₂, in space group R3m, lies 8 meV per atom above the crystal.", "The relaxed crystal is itself among the listed phases, one from the Materials Project, and the Materials Project or the COD lists a sample in its space group.", "No moments survive from a start with parallel spins.", "The band gap is indirect, from A to L. The least direct gap lies at L."]}, "run_times": {"relaxation_and_ground_state": ["r²SCAN single point, 2 runs (4 atoms): 5 s (144 k-points, spin-polarised) and 7 s (450 k-points) on 4 vCPUs (AMD EPYC).", "r²SCAN relaxation, 2 runs (4 atoms): 5 s (144 k-points, 5 steps) and 10 s (243 k-points, 3 steps) on 4 vCPUs.", "r²SCAN single point with band energies, 6 runs (4 atoms, 144 k-points): from 4 s (bands at 12 k-points) to 8 s (bands at 100 k-points) on 4 vCPUs (AMD EPYC), summing to 33 s.", "Together these used 4.0 vCPU-minutes."]}}